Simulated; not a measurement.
{"formula": "TlGaSe2", "space_group": "C2/c", "property": "relaxed structure and ground state", "method": {"name": "OFR2", "program": "VASP 6.6.1", "in_general": "The crystal is relaxed with density functional theory in VASP, a plane-wave PAW code, using OFR2, a meta-GGA functional that takes the density's Laplacian in place of the orbitals' kinetic energy, with spin. DFT starts from a learned potential's guess (PET-MAD or PET-OMat) where that lies near the starting structure, and from the starting structure too where the guess goes far. A few collinear magnetic orders are tried wherever a moment survives, and the relaxation keeps the starting symmetry unless such an order lowers it. All this is at 0 K, for perfectly ordered crystals, without zero-point energy, spin–orbit coupling, a Hubbard U or long-range dispersion forces. VASP gives the energies, forces and stresses, and our own optimiser moves the atoms and the cell, with the stress corrected for the finite cutoff. In our tests 14 of 17 magnets with up to four atoms gave a result, for 4 to 38 core-hours each, and most larger ones hadn't after three hours on 16 CPUs. Its stress missed its energy's slope by enough to move the volumes of elemental H, Mn and Fe by 4 to 5%, and its forces on Zr were noisy by up to 0.08 eV/Å. Two elements that it doesn't take here converged in it to energies that seem too low by over 0.1 eV per atom, and a compound could do the same.", "caveats": ["Spin–orbit coupling, which is left out, may narrow this gap. In our tests on 202 insulators with thallium, pooled over methods from PBE and r²SCAN to hybrids and G₀W₀, it took 0.15 eV off the gap in the median, and up to 1.0.", "In our tests this functional took one or more elements, which it isn't run on, to energies that seem too low by over 0.1 eV per atom. A compound could do the same."]}, "values": {"volume_Å3_per_atom": 27.59, "density_g_per_cm3": 6.5, "formation_energy_eV_per_atom": -0.607, "band_gap_eV": 1.39, "least_direct_gap_eV": 1.42, "magnetic_order": "none"}, "structure": {"cell": {"a": 10.742, "b": 10.732, "c": 15.578, "beta": 100.48}, "sites": [["Tl", "8f", 0.0553, 0.2105, 0.3931], ["Tl", "8f", 0.228, 0.4311, 0.1192], ["Ga", "8f", 0.1, 0.1843, 0.6628], ["Ga", "8f", 0.1471, 0.4321, 0.8398], ["Se", "4e", 0, 0.4327, 0.25], ["Se", "4e", 0, 0.9573, 0.25], ["Se", "8f", 0.0558, 0.3, 0.9357], ["Se", "8f", 0.2098, 0.0681, 0.5667], ["Se", "8f", 0.2384, 0.1916, 0.2484]], "relaxed_in": "OFR2", "starting_structure": "a measured one from the Crystallography Open Database", "before_relaxation": {"space_group": "C2/c", "cell": {"a": 10.779, "b": 10.776, "c": 15.663, "beta": 99.99}, "sites": [["Tl", "8f", 0.0353, 0.1891, 0.386], ["Tl", "8f", 0.2156, 0.4377, 0.1136], ["Ga", "8f", 0.1, 0.191, 0.662], ["Ga", "8f", 0.145, 0.438, 0.839], ["Se", "4e", 0, 0.426, 0.25], ["Se", "4e", 0, 0.946, 0.25], ["Se", "8f", 0.048, 0.312, 0.938], ["Se", "8f", 0.207, 0.062, 0.571], ["Se", "8f", 0.238, 0.19, 0.248]]}}, "measured": ["Measured at an unlisted temperature: a = 10.779 Å, b = 10.776 Å, c = 15.663 Å and β = 99.99° (Johnsen et al., Chemistry of Materials, 2011; COD 4000782). The relaxed volume is 1.4% smaller. In the measured cell, the relaxed fractional coordinates put the farthest atom 0.32 Å from its measured place."], "notes_on_the_results": {"notes": ["Relaxed TlGaSe₂: space group C2/c, 32 atoms in the primitive cell, 27.59 Å³ per atom, 6.50 g/cm³", "Neighbours: Tl1 has 7 Se at 3.24 to 3.51 Å. Tl2 has 7 Se at 3.25 to 3.60 Å [1 more Se at 4.17 Å]. Ga1 and Ga2 have 4 Se at 2.40 to 2.42 Å [GaSe₄ tetrahedron, angles 103 to 115°]. Se1, Se2 and Se5 have 2 Ga at 2.40 to 2.42 Å (102 to 106° apart) and 4 Tl at 3.24 to 3.51 Å. Se3 and Se4 have 2 Ga at 2.40 to 2.41 Å (103 to 106° apart) and 3 Tl at 3.26 to 3.60 Å. The shortest Ga–Ga distance is 3.75 Å, Tl–Ga 3.77 Å and Tl–Tl 3.82 Å.", "DFT ends in this structure both from the starting structure and from a learned potential's guess.", "Formation energy: −0.607 eV per atom, from hcp Tl (space group P6_3/mmc), α-Ga (space group Cmce) and trigonal Se (space group P3_121).", "Magnetism: no moments survive from a start with parallel spins.", "Band gap (OFR2): 1.39 eV, indirect, from Γ to a point near k = (0, 0.22, 0). At their nearest, the two edges' k-points lie 0.13 Å⁻¹ apart. The least direct gap is 1.42 eV, at Γ. Spin–orbit coupling, which is left out, may narrow this gap. In our tests on 202 insulators with thallium, pooled over methods from PBE and r²SCAN to hybrids and G₀W₀, it took 0.15 eV off the gap in the median, and up to 1.0. Here k is in the reciprocal axes of the conventional cell."]}, "run_times": {"this_calculation": ["The learned potential PET-MAD, first guess at the structure, which DFT may not use (32 atoms): 17 s on 4 vCPUs (Intel Xeon).", "VASP, OFR2 single point, 2 runs (32 atoms, 9 k-points, spin-polarised, light settings): 7.8 to 9.4 min each on 16 vCPUs (AMD EPYC).", "The learned potential PET-OMat, finite-difference Hessian to precondition DFT's relaxation, 4 runs (32 atoms): 11 to 16 s each on 4 vCPUs (AMD EPYC), summing to 54 s.", "VASP, OFR2 relaxation, 3 runs (32 atoms): from 50 min (9 k-points, 8 steps) to 95 min (9 k-points, 12 steps) on 16 vCPUs (AMD EPYC), summing to 3.5 h.", "VASP, OFR2 relaxation (32 atoms, 24 k-points, 3 steps): 20 min on 32 vCPUs (Intel Xeon).", "VASP, OFR2 single point with band energies (32 atoms, 16 k-points, bands at 65 k-points): 64 min on 16 vCPUs (AMD EPYC).", "Together these used 88 vCPU-hours."]}}